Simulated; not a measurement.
{"formula": "Ba2Zn(PO4)2", "space_group": "C2/m", "property": "spin–orbit splittings at the band edges", "method": {"name": "r²SCAN with spin–orbit coupling", "program": "dft", "known_error": "In our tests on 11 semiconductors with no atom heavier than tellurium, r²SCAN's split-off energies were typically 5% under the measured ones (in Carrier and Wei, arXiv:cond-mat/0403409), while its gaps are usually too narrow, and its spin splittings have had only one test against measurement (Sakano et al., arXiv:1205.3005)."}, "notes": ["The bands, and so the gap, were made self-consistent with spin–orbit coupling, with no atom moved.", "The crystal has an inversion, which with time reversal keeps every level twofold, so no band's spins are split.", "Coordinates of k are in the reciprocal axes of the conventional cell.", "The remaining notes are on the crystal's structure and ground state.", "The gap in r²SCAN is typically 20 to 30% too narrow, by our tests."], "values": {"r²SCAN_gap_without_the_coupling_eV": 4.17, "r²SCAN_gap_with_the_coupling_eV": 4.17, "valence_top_at": "zone-boundary point k = (1, 0, 0)", "conduction_bottom_at": "Γ", "valence_spin_splitting_meV": 0, "valence_spin_splitting_coefficient_α_eV_Å": 0, "conduction_spin_splitting_meV": 0, "conduction_spin_splitting_coefficient_α_eV_Å": 0}, "structure": {"cell": {"a": 12.203, "b": 5.199, "c": 6.877, "beta": 105.4}, "sites": [["Ba", "4i", 0.3258, 0, 0.2862], ["Zn", "2a", 0, 0, 0], ["P", "4i", 0.3644, 0, 0.798], ["O", "4i", 0.2438, 0, 0.654], ["O", "4i", 0.453, 0, 0.6788], ["O", "8j", 0.1249, 0.2583, 0.0638]], "relaxed_in": "r²SCAN", "starting_structure": "a calculated one, made by putting other elements into a structure from the Materials Project or the Crystallography Open Database and relaxing it with the learned potential PET-OMat"}, "ground_state": {"method": "r²SCAN", "program": "dft", "energy_above_hull_meV_per_atom": 37, "magnetic_order": "none"}, "notes_on_the_results": {"notes": ["Without the coupling, neither edge is a threefold level that lies clear of the other bands, so no split-off energy is given."]}, "run_times": {"this_property": ["r²SCAN+SOC single point with band energies (13 atoms, 48 k-points, with a search for the band edges over many further k-points): 15 s on 16 vCPUs (AMD EPYC)."]}}